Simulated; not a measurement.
{"formula": "CuMo3O10·H2O", "space_group": "Pnma", "property": "magnetic ground state among collinear orders", "method": {"name": "r²SCAN+U (U = 3 eV on Cu and 2.7 eV on Mo)", "program": "dft", "known_error": "It can choose the wrong order, or give one to a crystal that really has none, and on three antiferromagnets of divalent Cu in our tests, r²SCAN with a U made the strongest coupling 1.3 to 1.9 times the measured one. Its competing phases and elements may have used any of our builds. Put on one zero, their energies agreed within 0.13 meV per atom in nine of ten, but about one magnetic run in fifty ended in another state."}, "notes": ["The moments are spins alone, and a site's is that within a sphere whose radius is about 0.4 of its atom's shortest bond.", "A label such as O2 counts that element's sites, in the structure's order.", "In our tests on ten oxides and oxychlorides of divalent Cu, the gap in r²SCAN with a U missed measured ones by 0.4 eV on average, and was from 1.0 too narrow to 0.4 too wide."], "caution": "Some of these results are doubtful; see the notes after them.", "structure": {"cell": {"a": 9.092, "b": 7.681, "c": 11.997}, "sites": [["Cu", "4c", 0.0465, 0.25, 0.0772], ["Mo", "4c", 0.1416, 0.25, 0.3746], ["Mo", "8d", 0.1411, 0.0032, 0.6016], ["O", "4c", 0.0216, 0.25, 0.9149], ["O", "4c", 0.1019, 0.25, 0.2326], ["O", "4c", 0.1292, 0.25, 0.5604], ["O", "4c", 0.3315, 0.25, 0.3895], ["O", "4c", 0.4026, 0.25, 0.0981], ["O", "8d", 0.09, 0.018, 0.4153], ["O", "8d", 0.1415, 0.0398, 0.741], ["O", "8d", 0.1772, 0.0386, 0.0649], ["H", "8d", 0.0635, 0.1502, 0.8761]], "relaxed_in": "r²SCAN+U (U = 3 eV on Cu and 2.7 eV on Mo)", "starting_structure": "a calculated one from the Materials Cloud three-dimensional crystals database, as copied in the data set Massive Atomic Diversity"}, "values": {"magnetic_order": "antiferromagnetic", "kind_of_order_is_decided_in_this_method": false, "net_moment_μB_per_formula_unit": 0.0, "site_moments_μB": {"Cu": [0.77, -0.77], "O2": [0.05, -0.05]}, "list_of_orders": [{"order": "spins opposed in all of the Cu–Cu pairs at 4.35 Å and half at 6.15 Å", "energy_meV_per_magnetic_atom": -0.4}, {"order": "the ground state's order (spins opposed in none of the Cu–Cu pairs at 4.35 Å and all at 6.15 Å)", "energy_meV_per_magnetic_atom": -0.4}, {"order": "spins opposed in none of the Cu–Cu pairs at 4.35 Å and half at 6.15 Å", "energy_meV_per_magnetic_atom": -0.4}, {"order": "spins opposed in half of the Cu–Cu pairs at 4.35 Å and half at 6.15 Å", "energy_meV_per_magnetic_atom": -0.4}, {"order": "parallel spins", "energy_meV_per_magnetic_atom": 0}]}, "ground_state": {"method": "r²SCAN+U", "program": "dft", "energy_above_hull_meV_per_atom": 36}, "notes_on_the_results": {"notes": ["By their coarse meshes of k-points, the list's energies can be several meV off.", "The lowest orders that were compared lie within 1 meV per magnetic atom of each other, so in this method the crystal would order only below about 10 K, if at all, unless other pairs of spins couple more strongly.", "The magnetic order is undecided, since the lowest states are too close to rank with confidence. One of them has a net moment of 1.0 μB per formula unit, and the values are for another. Spins are parallel out to 4.35 Å, and opposed in all of the Cu–Cu pairs at 6.15 Å and in none at 7.68 Å. The spins form (001) layers 1.9 to 4.1 Å apart, two up and two down.", "This is the lowest state found from ten collinear starts. The list's distances and energies, per Cu, are from rougher runs with fewer k-points, on the structure relaxed from parallel spins. With the full k-points, and relaxed only where that promised a gain, this state lies 0.4 meV per Cu below parallel spins. Relaxing this order promised next to no gain, so its structure is the one to which the parallel start relaxed. In the rougher runs, an opposed order at −0.4 meV per Cu has a gap in r²SCAN+U that is 0.06 eV wider than parallel spins'. The list leaves out further states, from −0.4 up.", "The electrons with a U may settle in several states, and this is the lowest that a search found in this cell."]}}